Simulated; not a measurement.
{"material": "amorphous Be₀.₇La₀.₃O₁.₁₅ on GaN", "family": "amorphous insulators on GaN and silicon carbide", "design": {"channel": "GaN", "host": "Be", "guest": "La", "share": 0.3, "nitrogen": 0}, "what": "one cell of amorphous Be₀.₇La₀.₃O₁.₁₅", "formula": "Be42La18O69", "method": "Quenched from the melt with the learned potential PET-MAD, which also gave the vibrations, and relaxed with its cell in r²SCAN (our DFT code). The gap with vibrations is from one snapshot, so its difference from the gap at rest is noisy. A gap is at Γ. It passes over one filled level for every 20 anions, and up to as many empty ones that are spread over fewer than ten atoms. The optical permittivity is from r²SCAN in VASP.", "check_against_measurements": {"summary": "Barriers for holes were compared with 18 photoemission values from three groups, mostly of simple oxides on GaN. A change of insulator within one group's values was 0.63 eV off, against 1.03 eV for predicting no change, but among the metal oxides alone it was hardly better than predicting no change. Barriers for electrons failed the same check (1.6 eV off, no better than no change), and oxynitrides, the interface's own dipole and the other properties are unchecked.", "properties": {"barrier for holes": {"bar": "missed, with an error in a change of 0.63 eV, where 0.5 was allowed and predicting no change gives 1.03", "least_change_taken_as_resolved": "0.65 eV"}}, "failed": {"barrier for electrons": "an error in a change of 1.63 eV, against a bar of 0.50 and 1.60 for predicting no change"}}, "known_limit": "Against 12 measured cases on GaN and SiC, ten of this method's conduction edges were within about 0.8 eV, as often high as low. MgO's was about 3 eV too low, and that of an oxide of Al and Ti 1.5 eV too high. So a change in the barrier for electrons between insulators was no better than predicting none.", "caveats": ["By our own rule, a cell is partly crystallised if its cations' strongest Bragg peak is over half a perfect crystal's. Glassy ones have 0.15 to 0.4 of it, and some lie between.", "The hybrid's gaps of these glasses can miss those of real films by about 2 eV either way. Silica's is 9.9 eV against a measured 8.9 (Afanas'ev and Stesmans, 2000), and MgO's barriers on GaN are 2.3 eV for holes and 0.1 for electrons, against a measured 1.2 and 2.8 (Supardan and colleagues, 2019)."], "quench_ps": 14.1, "partly_crystallised": false, "density_g_cm3": 4.61, "optical_permittivity_zz": 3.498, "gap_ev": {"r2scan": 4.669, "hse06": 5.633, "dielectric_dependent_pbe0": 6.731, "dielectric_dependent_pbe0_with_vibrations": 6.491}, "cations": {"Be": {"anions_around": 3.69, "median_bond_angstrom": 1.621}, "La": {"anions_around": 8.0, "median_bond_angstrom": 2.54}}, "largest_force_left_ev_angstrom": 0.055, "structure_from_learned_potential": {"lattice_angstrom": [[11.289, 0.0, 0.0], [0.0, 11.289, 0.0], [0.0, 0.0, 11.289]], "sites_fractional": [["O", 0.172, 0.9608, 0.7846], ["Be", 0.7909, 0.9116, 0.0646], ["Be", 0.0484, 0.1719, 0.1759], ["O", 0.2829, 0.4823, 0.4991], ["O", 0.153, 0.3389, 0.752], ["Be", 0.7564, 0.7081, 0.905], ["Be", 0.9993, 0.8905, 0.2463], ["Be", 0.9058, 0.7914, 0.7278], ["O", 0.3697, 0.4607, 0.0799], ["O", 0.422, 0.1182, 0.4749], ["La", 0.335, 0.831, 0.6934], ["Be", 0.1662, 0.0021, 0.9257], ["La", 0.344, 0.441, 0.7213], ["O", 0.514, 0.2704, 0.0212], ["O", 0.2175, 0.6033, 0.2056], ["O", 0.7256, 0.708, 0.1833], ["O", 0.0431, 0.9168, 0.9504], ["Be", 0.876, 0.581, 0.8336], ["Be", 0.0979, 0.6446, 0.6914], ["O", 0.6972, 0.3087, 0.8677], ["Be", 0.6059, 0.3692, 0.9589], ["O", 0.5236, 0.6196, 0.2327], ["O", 0.2624, 0.0402, 0.2526], ["O", 0.6272, 0.6499, 0.9011], ["O", 0.9031, 0.8637, 0.1446], ["Be", 0.4139, 0.3853, 0.9678], ["La", 0.0492, 0.6983, 0.0538], ["O", 0.7454, 0.3236, 0.3073], ["La", 0.3409, 0.1541, 0.0581], ["La", 0.5348, 0.1825, 0.789], ["O", 0.8084, 0.6868, 0.7649], ["O", 0.3535, 0.7257, 0.0691], ["O", 0.165, 0.2439, 0.1495], ["Be", 0.7613, 0.9464, 0.8746], ["La", 0.9982, 0.3399, 0.604], ["O", 0.4816, 0.627, 0.7108], ["Be", 0.8457, 0.9103, 0.4471], ["O", 0.4997, 0.5615, 0.4754], ["O", 0.8619, 0.8018, 0.5873], ["Be", 0.6492, 0.6425, 0.2732], ["Be", 0.2951, 0.5847, 0.0821], ["O", 0.3207, 0.3059, 0.8957], ["La", 0.9191, 0.6638, 0.4418], ["Be", 0.7723, 0.4267, 0.401], ["O", 0.2291, 0.624, 0.7293], ["O", 0.4916, 0.829, 0.8362], ["O", 0.6873, 0.9305, 0.1583], ["Be", 0.3912, 0.983, 0.2434], ["Be", 0.2235, 0.646, 0.8635], ["Be", 0.6789, 0.2114, 0.3527], ["O", 0.679, 0.4136, 0.0731], ["Be", 0.4155, 0.4563, 0.4673], ["La", 0.6595, 0.4857, 0.7349], ["Be", 0.5937, 0.0248, 0.188], ["O", 0.9066, 0.2038, 0.453], ["Be", 0.6433, 0.5476, 0.4788], ["O", 0.6978, 0.4221, 0.5213], ["O", 0.8041, 0.0127, 0.5384], ["Be", 0.52, 0.6653, 0.5772], ["O", 0.2499, 0.954, 0.0345], ["O", 0.94, 0.2448, 0.2132], ["O", 0.9158, 0.2675, 0.9359], ["O", 0.6488, 0.02, 0.8384], ["La", 0.772, 0.2117, 0.0802], ["O", 0.2158, 0.7762, 0.8969], ["Be", 0.368, 0.0778, 0.5965], ["O", 0.3095, 0.155, 0.7111], ["Be", 0.2351, 0.2255, 0.806], ["Be", 0.1779, 0.9607, 0.1671], ["O", 0.1614, 0.1446, 0.9102], ["Be", 0.2421, 0.1906, 0.2759], ["Be", 0.1971, 0.0592, 0.6825], ["O", 0.1998, 0.5615, 0.9621], ["O", 0.8583, 0.9241, 0.7692], ["La", 0.1027, 0.3629, 0.9592], ["O", 0.2559, 0.9867, 0.5739], ["O", 0.1586, 0.2361, 0.3768], ["O", 0.0355, 0.7482, 0.7584], ["O", 0.0608, 0.5653, 0.5858], ["O", 0.0189, 0.4739, 0.1057], ["O", 0.9219, 0.4292, 0.3877], ["O", 0.484, 0.3433, 0.4267], ["O", 0.8774, 0.456, 0.7852], ["O", 0.6636, 0.8629, 0.6637], ["O", 0.5297, 0.3347, 0.653], ["La", 0.375, 0.7086, 0.3471], ["Be", 0.7908, 0.9246, 0.645], ["O", 0.8462, 0.0287, 0.9997], ["La", 0.8291, 0.5222, 0.1509], ["Be", 0.5345, 0.7002, 0.8151], ["Be", 0.8354, 0.3194, 0.8265], ["O", 0.5056, 0.4358, 0.8762], ["O", 0.6343, 0.1344, 0.2538], ["O", 0.6669, 0.1923, 0.4889], ["La", 0.1174, 0.4237, 0.2768], ["Be", 0.5744, 0.9255, 0.7583], ["O", 0.0485, 0.0334, 0.1607], ["O", 0.1302, 0.8318, 0.2177], ["O", 0.8695, 0.6255, 0.9634], ["O", 0.0785, 0.1274, 0.6391], ["O", 0.4529, 0.78, 0.5314], ["La", 0.0952, 0.058, 0.4498], ["O", 0.7457, 0.8354, 0.9572], ["La", 0.5543, 0.7812, 0.0611], ["La", 0.5143, 0.3986, 0.2085], ["Be", 0.5963, 0.3167, 0.5267], ["Be", 0.8887, 0.2848, 0.3395], ["O", 0.1648, 0.6758, 0.4174], ["O", 0.969, 0.9016, 0.3815], ["Be", 0.7358, 0.7428, 0.643], ["O", 0.3718, 0.2419, 0.2632], ["Be", 0.9673, 0.9681, 0.0575], ["O", 0.7218, 0.5594, 0.3557], ["Be", 0.13, 0.6959, 0.2812], ["Be", 0.759, 0.8345, 0.2384], ["Be", 0.1047, 0.8478, 0.8373], ["Be", 0.7989, 0.1505, 0.5213], ["O", 0.4786, 0.0026, 0.6717], ["O", 0.4708, 0.0101, 0.1317], ["O", 0.856, 0.2395, 0.7052], ["O", 0.7491, 0.8438, 0.3751], ["O", 0.9942, 0.6506, 0.2578], ["Be", 0.2853, 0.8233, 0.0056], ["O", 0.6685, 0.6474, 0.5737], ["La", 0.9652, 0.0981, 0.8107], ["O", 0.4529, 0.8895, 0.3161], ["Be", 0.4199, 0.2239, 0.394], ["Be", 0.1793, 0.5747, 0.5075], ["La", 0.5713, 0.9598, 0.4785]]}, "structure_after_r2scan": {"lattice_angstrom": [[11.364, 0.265, -0.186], [0.265, 11.267, -0.036], [-0.186, -0.036, 11.212]], "sites_fractional": [["O", 0.1677, 0.961, 0.7748], ["Be", 0.8037, 0.9082, 0.0723], ["Be", 0.0693, 0.1808, 0.2016], ["O", 0.2869, 0.4672, 0.5013], ["O", 0.15, 0.3449, 0.7502], ["Be", 0.756, 0.7093, 0.9058], ["Be", 0.9945, 0.833, 0.2562], ["Be", 0.9012, 0.7855, 0.7334], ["O", 0.3632, 0.4494, 0.089], ["O", 0.3801, 0.1321, 0.4547], ["La", 0.3335, 0.8368, 0.6847], ["Be", 0.1712, 0.0047, 0.9229], ["La", 0.3336, 0.442, 0.7278], ["O", 0.5195, 0.2728, 0.0263], ["O", 0.2198, 0.605, 0.1975], ["O", 0.7234, 0.718, 0.1991], ["O", 0.0509, 0.9255, 0.9453], ["Be", 0.8701, 0.5738, 0.8315], ["Be", 0.0991, 0.648, 0.6879], ["O", 0.6895, 0.3102, 0.8602], ["Be", 0.6076, 0.3684, 0.9612], ["O", 0.5272, 0.612, 0.2242], ["O", 0.2882, 0.0232, 0.2499], ["O", 0.6272, 0.6561, 0.8988], ["O", 0.9265, 0.8644, 0.133], ["Be", 0.4149, 0.3786, 0.9735], ["La", 0.0541, 0.6986, 0.0452], ["O", 0.7411, 0.3177, 0.3161], ["La", 0.3291, 0.1608, 0.0669], ["La", 0.5249, 0.1864, 0.7917], ["O", 0.8055, 0.6851, 0.7657], ["O", 0.3601, 0.7218, 0.0674], ["O", 0.1523, 0.2653, 0.1208], ["Be", 0.7616, 0.95, 0.8842], ["La", 0.9876, 0.3429, 0.6053], ["O", 0.4771, 0.6401, 0.7078], ["Be", 0.8416, 0.899, 0.4662], ["O", 0.4944, 0.5653, 0.4725], ["O", 0.8569, 0.7956, 0.5893], ["Be", 0.6476, 0.6397, 0.2728], ["Be", 0.2991, 0.5812, 0.0761], ["O", 0.3278, 0.2968, 0.8928], ["La", 0.9223, 0.6555, 0.4426], ["Be", 0.768, 0.426, 0.4069], ["O", 0.2319, 0.6334, 0.7198], ["O", 0.492, 0.8427, 0.83], ["O", 0.7043, 0.9441, 0.167], ["Be", 0.4112, 0.9689, 0.2201], ["Be", 0.228, 0.6502, 0.8566], ["Be", 0.6797, 0.2083, 0.3694], ["O", 0.6914, 0.411, 0.0732], ["Be", 0.422, 0.4546, 0.4753], ["La", 0.6461, 0.4917, 0.7389], ["Be", 0.6, 0.0339, 0.1896], ["O", 0.9015, 0.2057, 0.4586], ["Be", 0.6394, 0.5504, 0.4806], ["O", 0.6953, 0.4239, 0.5281], ["O", 0.8232, 0.0149, 0.554], ["Be", 0.5138, 0.6726, 0.5722], ["O", 0.2586, 0.9545, 0.0312], ["O", 0.9412, 0.2514, 0.2183], ["O", 0.909, 0.2596, 0.9257], ["O", 0.646, 0.0233, 0.8365], ["La", 0.7879, 0.2064, 0.0855], ["O", 0.2186, 0.778, 0.8945], ["Be", 0.3513, 0.0846, 0.5871], ["O", 0.2992, 0.1569, 0.7028], ["Be", 0.2323, 0.2259, 0.8042], ["Be", 0.1809, 0.96, 0.1748], ["O", 0.163, 0.1466, 0.9014], ["Be", 0.2801, 0.1407, 0.3327], ["Be", 0.189, 0.0642, 0.6748], ["O", 0.2077, 0.5594, 0.9493], ["O", 0.8539, 0.9165, 0.7776], ["La", 0.084, 0.3661, 0.9495], ["O", 0.2442, 0.992, 0.5631], ["O", 0.1451, 0.1906, 0.3393], ["O", 0.0336, 0.7461, 0.7629], ["O", 0.0652, 0.5646, 0.5832], ["O", 0.028, 0.4853, 0.1116], ["O", 0.9146, 0.4311, 0.3968], ["O", 0.4951, 0.345, 0.423], ["O", 0.8725, 0.448, 0.7811], ["O", 0.6616, 0.8708, 0.6581], ["O", 0.5168, 0.3458, 0.6497], ["La", 0.3771, 0.7132, 0.3308], ["Be", 0.788, 0.927, 0.6526], ["O", 0.846, 0.0261, 0.9971], ["La", 0.8405, 0.5216, 0.1559], ["Be", 0.5323, 0.7115, 0.8127], ["Be", 0.8232, 0.3102, 0.8174], ["O", 0.4983, 0.4416, 0.885], ["O", 0.6155, 0.1336, 0.2783], ["O", 0.6657, 0.1919, 0.5066], ["La", 0.1728, 0.4051, 0.26], ["Be", 0.5724, 0.9333, 0.7526], ["O", 0.0645, 0.0468, 0.1534], ["O", 0.141, 0.8313, 0.228], ["O", 0.8701, 0.6185, 0.963], ["O", 0.0692, 0.1354, 0.6368], ["O", 0.4475, 0.7893, 0.5198], ["La", 0.0567, 0.0478, 0.4487], ["O", 0.7462, 0.8354, 0.9643], ["La", 0.5572, 0.7926, 0.061], ["La", 0.5304, 0.3966, 0.2094], ["Be", 0.5981, 0.32, 0.5335], ["Be", 0.8889, 0.2887, 0.3438], ["O", 0.1736, 0.6663, 0.416], ["O", 0.956, 0.8743, 0.3876], ["Be", 0.7309, 0.7445, 0.64], ["O", 0.3538, 0.2537, 0.2691], ["Be", 0.9826, 0.9724, 0.0619], ["O", 0.7177, 0.5571, 0.3598], ["Be", 0.1371, 0.6916, 0.2812], ["Be", 0.7316, 0.8428, 0.2603], ["Be", 0.107, 0.8506, 0.8338], ["Be", 0.8033, 0.1613, 0.5554], ["O", 0.4736, 0.0143, 0.6583], ["O", 0.4845, 0.0141, 0.1164], ["O", 0.8394, 0.2304, 0.6907], ["O", 0.7313, 0.8563, 0.3941], ["O", 0.9943, 0.6786, 0.2554], ["Be", 0.2893, 0.8224, 0.0037], ["O", 0.6598, 0.6515, 0.5745], ["La", 0.9625, 0.0881, 0.8057], ["O", 0.4838, 0.8747, 0.2882], ["Be", 0.4227, 0.2388, 0.3899], ["Be", 0.1858, 0.5675, 0.5071], ["La", 0.5669, 0.9658, 0.4737]]}, "run_times": ["r²SCAN and HSE06 on the channel's crystal in our DFT code (4 atoms): 11 s on 16 vCPUs (Intel Xeon).", "melt, quench and vibrations of the glass with PET-MAD, 6 runs (129 atoms): 2,774 to 3,009 s each on 4 vCPUs (AMD EPYC).", "r²SCAN relaxation of the glass in our DFT code, 6 runs (129 atoms): 213 to 464 s each on 16 vCPUs (AMD EPYC, Intel Xeon).", "levels of the glass in our DFT code, once with HSE06 and twice with dielectric-dependent PBE0, 6 runs (129 atoms): 229 to 921 s each on 16 vCPUs (AMD EPYC, Intel Xeon).", "melt and quench of the insulator on the channel with PET-MAD, 10 runs (306 atoms): 874 to 2,313 s each on 16 vCPUs (AMD EPYC, Intel Xeon).", "r²SCAN relaxation of the stack in our DFT code, 10 runs (396 atoms): 317 to 1,537 s each on 16 vCPUs (AMD EPYC, Intel Xeon)."]}